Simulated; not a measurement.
{"material": "amorphous SiO₂/largely crystalline HfO₂ with an oxide layer of 50% Cs and 50% Gd", "family": "dipole layers between amorphous silica and largely crystalline hafnia", "design": {"dopant": "Gd", "codopant": "Cs", "share": 50}, "added_cations_1e14_per_cm2": {"Cs": 3.63, "Gd": 3.63}, "method": "Learned potentials made this structure. NEP89 quenched the two films, and PET-MAD relaxed them, and then, with every mass set to 25 u, melted the middle of the stack at 5000 K, held it at 3200 K for 4.5 ps, cooled it to 1400 K in 9 ps and then to 100 K, and relaxed it. r²SCAN in VASP at 420 eV (PAW, Γ point, dipole correction) then relaxed it for up to 12 steps, towards 0.12 eV/Å. Atoms tagged 0 stayed where the potentials put them, and those tagged 2 moved as one body. A threshold shift is the vacuum step of a blank, which is the same stack with a layer of HfO₂, less this stack's. The learned potential is poor for open 4f shells, so it melted Y in place of Gd, and only the DFT relaxation tells the two apart. There Gd is trivalent, with its 4f electrons held in the core, so their levels are left out of the gap. Our DFT code has no PAW file of Eu, Gd or Yb with 4f in the core, so VASP calculated these cells. The undoped ones are our DFT code's.", "check_against_measurements": "This method missed its check: for six elements, differences between mean shifts were 0.32 V off, where 0.25 was allowed and predicting no change gives 0.44. That supports a large change's direction, and not its size. The other quantities are unchecked. No measured shift was compared for Cs. Measured with Gd alone, in other stacks: about −0.35 V from a cap of unknown dose, though +0.11 V without the gate's silicon overlayer (Caraveo-Frescas et al., Applied Physics Letters, 2012).", "limits": "There is no silicon channel, gate metal or fixed charge, and the layer was put at the interface by hand. The potentials have no explicit long-range electrostatics. PET-MAD's energies favour large dipoles more than r²SCAN's do, so it probably exaggerates differences between layers. The slab's free faces can set its gap. The melt's height is fixed by an assumed volume for each oxide, which the added thickness mostly repeats.", "note": "This is one small glass. Its step scatters from glass to glass by 0.6 to 1.2 V, depending on the layer, so only the mean of many is a prediction. A state's shares are of its weight inside VASP's PAW spheres, and another division would give other shares.", "zero_of_the_shifts": "The blank only adds HfO₂ to HfO₂, which should shift nothing, yet its vacuum step lies 0.26 ± 0.05 V from that of the stack with no layer, for an unknown cause. So the zero of these shifts is unsure by about that much, and those from the blank were mostly more negative than the measured ones.", "threshold_shift_of_all_cells_V": {"mean": -1.103, "standard_error": 0.09, "cells": 126, "mean_from_the_stack_with_no_layer": -0.842}, "r2SCAN": {"vacuum_step_hafnia_less_silica_eV": 0.47, "slab_gap_eV": 3.559, "highest_filled_state_shares": {"O": 0.92, "Si": 0.0, "Hf": 0.01, "Gd": 0.05, "Cs": 0.02}, "lowest_empty_state_shares": {"O": 0.53, "Si": 0.47, "Hf": 0.0, "Gd": 0.0, "Cs": 0.0}, "threshold_shift_V": -2.088, "largest_force_left_eV_per_angstrom": 0.308, "dopants": {"Cs": {"effective_coordination_number": 5.92, "oxygen_bond_angstrom": 3.078, "share_of_its_oxygens_on_Si": 0.61, "share_of_its_oxygens_on_Hf": 0.43}, "Gd": {"effective_coordination_number": 5.19, "oxygen_bond_angstrom": 2.288, "share_of_its_oxygens_on_Si": 0.24, "share_of_its_oxygens_on_Hf": 0.76}}, "Si_O_Si_bridges": 45, "oxygens_on_one_Si": 6, "O_O_bonds": 0}, "structure_from_the_learned_potentials": {"cell_angstrom": [10.5, 10.5, 30.0], "elements": "O O O O O O Si Si O Si Si O Si Si O O O Si O O O O O Si O Si O O O O O O Si O O Si Si Si O Si O O O O Si O O O Si O O Si Si Si O Si O O O Si O Si O O O Si O O O Si O O O Hf O Hf O O Hf O O O O O Hf Hf O O O O O O Hf O Hf O O O O Hf O O O O O O Hf Hf Hf Hf O O Hf O O O Hf Hf O O O Hf O O O Hf Hf Hf O Hf O O O Hf Hf O O Hf O O O O O Hf O O O Gd Gd O O Cs Cs Gd Cs O Cs O Gd O", "tags": "0100101101011100000011111000011001011101100101010000111000100011111111112112211222121222121121121111222111121211222221222121222221211211121121111111111111111111", "positions_angstrom": [[6.141, 8.973, 7.406], [0.527, 3.916, 12.31], [9.391, 1.949, 9.166], [10.166, 5.298, 6.36], [1.062, 7.84, 9.972], [6.963, 2.756, 8.518], [8.359, 3.173, 9.222], [1.017, 10.198, 13.413], [1.742, 6.793, 5.588], [4.548, 8.709, 10.56], [8.683, 5.002, 6.966], [8.955, 0.488, 11.217], [9.814, 3.831, 13.398], [5.808, 10.139, 12.997], [5.403, 3.307, 6.56], [3.148, 7.397, 7.764], [1.824, 9.548, 8.089], [3.17, 6.574, 6.36], [3.683, 3.306, 8.538], [4.172, 9.455, 9.155], [5.641, 9.448, 11.508], [8.671, 4.949, 12.85], [9.916, 5.578, 10.673], [3.403, 3.606, 10.153], [5.091, 7.234, 10.215], [0.199, 6.823, 6.11], [8.494, 9.266, 6.682], [4.538, 7.1, 5.631], [6.724, 8.22, 5.11], [3.468, 2.315, 11.122], [3.316, 2.892, 13.753], [7.877, 6.436, 6.744], [0.592, 8.653, 8.676], [1.969, 4.409, 10.223], [10.077, 9.801, 9.159], [9.043, 0.416, 9.622], [1.673, 7.929, 11.456], [6.36, 8.319, 15.714], [7.638, 0.006, 8.92], [8.466, 5.062, 11.229], [5.931, 9.081, 14.198], [3.407, 5.007, 6.611], [8.854, 4.558, 8.539], [1.591, 6.365, 11.935], [5.357, 8.448, 6.049], [8.166, 3.515, 10.782], [4.016, 9.436, 6.391], [4.567, 0.71, 13.053], [8.147, 7.855, 5.9], [7.968, 3.675, 6.28], [6.979, 1.038, 6.573], [7.304, 10.127, 7.393], [3.245, 1.727, 12.698], [5.578, 5.737, 10.005], [7.211, 0.539, 13.096], [4.506, 4.257, 7.527], [0.11, 7.644, 7.512], [5.345, 5.358, 8.44], [5.052, 7.369, 15.956], [3.329, 9.028, 7.839], [9.567, 7.525, 5.132], [6.842, 2.643, 6.908], [8.986, 2.42, 13.222], [0.871, 8.862, 12.465], [3.208, 8.448, 11.453], [8.782, 0.864, 12.769], [4.604, 4.632, 10.746], [1.666, 9.957, 14.823], [7.086, 5.77, 10.697], [0.883, 5.07, 11.237], [7.79, 7.514, 15.677], [1.88, 0.819, 12.583], [10.273, 3.586, 24.888], [1.162, 4.311, 16.488], [8.314, 5.307, 19.348], [10.271, 10.276, 23.362], [5.022, 9.158, 23.075], [6.727, 5.3, 21.302], [4.999, 6.732, 20.741], [5.021, 6.436, 22.876], [5.022, 3.906, 23.066], [6.77, 3.587, 24.885], [1.228, 2.349, 16.969], [8.521, 9.161, 23.069], [5.03, 1.378, 20.701], [6.771, 5.025, 23.356], [10.274, 6.392, 24.827], [10.269, 1.143, 24.839], [6.752, 2.565, 21.123], [1.521, 9.156, 23.071], [10.173, 5.278, 21.19], [3.351, 5.265, 21.129], [1.521, 7.684, 24.459], [4.889, 0.058, 19.229], [3.471, 4.156, 19.282], [8.522, 3.911, 23.073], [8.628, 0.007, 19.201], [3.09, 4.649, 17.331], [4.707, 7.879, 19.002], [3.261, 9.252, 19.517], [5.029, 1.185, 22.878], [8.522, 6.438, 22.873], [3.268, 8.832, 24.89], [6.765, 0.092, 21.138], [1.638, 7.792, 19.091], [10.298, 7.785, 20.931], [6.742, 3.995, 19.736], [1.522, 2.437, 24.464], [8.486, 6.749, 20.742], [5.021, 7.685, 24.462], [1.458, 0.031, 19.238], [10.077, 4.841, 17.515], [10.274, 5.023, 23.356], [3.272, 6.389, 24.831], [1.526, 6.433, 22.873], [10.27, 8.833, 24.886], [3.271, 10.27, 23.361], [10.237, 9.194, 19.422], [6.771, 6.393, 24.83], [6.772, 8.834, 24.888], [8.523, 1.191, 22.878], [1.49, 1.289, 20.82], [1.523, 3.904, 23.069], [6.758, 7.797, 20.762], [3.273, 3.584, 24.886], [3.272, 5.022, 23.356], [8.521, 7.688, 24.458], [5.023, 2.439, 24.46], [3.274, 1.142, 24.831], [8.481, 1.333, 20.707], [1.518, 1.184, 22.881], [3.239, 7.814, 21.07], [3.075, 9.344, 17.436], [6.772, 10.276, 23.363], [10.014, 4.166, 19.449], [10.238, 0.011, 21.232], [1.487, 4.906, 19.428], [8.522, 2.438, 24.465], [5.158, 2.808, 19.107], [10.42, 2.503, 20.578], [6.776, 1.144, 24.838], [10.359, 9.196, 17.333], [5.153, 5.324, 19.247], [1.545, 6.57, 20.732], [8.746, 7.821, 18.889], [10.374, 4.061, 14.848], [3.267, 0.061, 21.245], [3.25, 7.149, 17.16], [6.709, 9.225, 19.02], [8.364, 2.797, 19.158], [1.33, 6.422, 16.17], [8.639, 1.39, 16.532], [4.596, 1.351, 16.448], [9.641, 7.155, 16.828], [3.717, 5.97, 13.831], [9.919, 0.106, 13.618], [6.125, 3.369, 13.188], [6.519, 9.508, 16.82], [1.435, 0.083, 16.862], [3.047, 2.492, 20.413]]}, "structure_after_r2SCAN": {"cell_angstrom": [10.5, 10.5, 30.0], "elements": "O O O O O O Si Si O Si Si O Si Si O O O Si O O O O O Si O Si O O O O O O Si O O Si Si Si O Si O O O O Si O O O Si O O Si Si Si O Si O O O Si O Si O O O Si O O O Si O O O Hf O Hf O O Hf O O O O O Hf Hf O O O O O O Hf O Hf O O O O Hf O O O O O O Hf Hf Hf Hf O O Hf O O O Hf Hf O O O Hf O O O Hf Hf Hf O Hf O O O Hf Hf O O Hf O O O O O Hf O O O Gd Gd O O Cs Cs Gd Cs O Cs O Gd O", "tags": "0100101101011100000011111000011001011101100101010000111000100011111111112112211222121222121121121111222111121211222221222121222221211211121121111111111111111111", "positions_angstrom": [[6.141, 8.973, 7.406], [0.37, 3.952, 12.365], [9.391, 1.949, 9.166], [10.166, 5.298, 6.36], [0.991, 7.872, 10.012], [6.963, 2.756, 8.518], [8.354, 3.173, 9.232], [0.814, 10.203, 13.47], [1.742, 6.793, 5.588], [4.47, 8.677, 10.564], [8.683, 5.002, 6.966], [8.804, 0.486, 11.205], [9.599, 3.787, 13.401], [5.577, 10.132, 12.94], [5.403, 3.307, 6.56], [3.148, 7.397, 7.764], [1.824, 9.548, 8.089], [3.17, 6.574, 6.36], [3.683, 3.306, 8.538], [4.172, 9.455, 9.155], [5.598, 9.377, 11.48], [8.492, 4.939, 12.875], [9.784, 5.61, 10.722], [3.267, 3.597, 10.12], [4.938, 7.186, 10.205], [0.199, 6.823, 6.11], [8.494, 9.266, 6.682], [4.538, 7.1, 5.631], [6.724, 8.22, 5.11], [3.213, 2.256, 10.999], [3.131, 2.792, 13.641], [7.877, 6.436, 6.744], [0.592, 8.653, 8.676], [1.816, 4.387, 10.202], [10.077, 9.801, 9.159], [9.034, 0.415, 9.632], [1.604, 7.926, 11.51], [5.381, 8.296, 15.666], [7.638, 0.006, 8.92], [8.331, 5.066, 11.258], [5.375, 9.16, 14.185], [3.407, 5.007, 6.611], [8.854, 4.558, 8.539], [1.524, 6.34, 11.911], [5.357, 8.448, 6.049], [8.107, 3.52, 10.775], [4.016, 9.436, 6.391], [4.38, 0.71, 12.811], [8.147, 7.855, 5.9], [7.968, 3.675, 6.28], [6.979, 1.038, 6.573], [7.304, 10.127, 7.393], [3.044, 1.659, 12.557], [5.46, 5.703, 10.032], [7.013, 0.458, 13.125], [4.506, 4.257, 7.527], [0.11, 7.644, 7.512], [5.345, 5.358, 8.44], [3.973, 7.459, 15.756], [3.329, 9.028, 7.839], [9.567, 7.525, 5.132], [6.842, 2.643, 6.908], [8.775, 2.386, 13.173], [0.828, 8.78, 12.62], [3.11, 8.498, 11.429], [8.561, 0.822, 12.761], [4.47, 4.592, 10.735], [1.319, 10.17, 14.956], [6.955, 5.758, 10.728], [0.754, 5.066, 11.241], [6.72, 7.369, 15.671], [1.668, 0.752, 12.536], [8.878, 3.546, 24.871], [0.024, 4.395, 16.848], [6.933, 5.264, 19.37], [8.877, 10.236, 23.345], [3.627, 9.118, 23.058], [5.334, 5.249, 21.31], [3.636, 6.671, 20.762], [3.626, 6.396, 22.859], [3.628, 3.866, 23.049], [5.375, 3.547, 24.868], [0.045, 2.423, 17.37], [7.127, 9.121, 23.052], [3.643, 1.336, 20.716], [5.377, 4.985, 23.339], [8.879, 6.352, 24.81], [8.875, 1.103, 24.822], [5.374, 2.516, 21.126], [0.126, 9.116, 23.054], [8.846, 5.234, 21.13], [1.919, 5.22, 21.095], [0.126, 7.644, 24.442], [3.5, 0.005, 19.269], [2.134, 4.091, 19.323], [7.128, 3.871, 23.056], [7.289, -0.004, 19.226], [1.982, 4.676, 17.379], [3.342, 7.826, 19.032], [1.871, 9.207, 19.589], [3.634, 1.145, 22.861], [7.127, 6.398, 22.856], [1.874, 8.792, 24.872], [5.395, 0.052, 21.133], [0.171, 7.828, 19.179], [8.917, 7.76, 21.008], [5.363, 3.948, 19.761], [0.127, 2.397, 24.447], [7.138, 6.707, 20.758], [3.626, 7.645, 24.445], [0.131, 0.008, 19.276], [8.654, 4.784, 17.458], [8.879, 4.983, 23.339], [1.877, 6.35, 24.814], [0.131, 6.393, 22.856], [8.875, 8.793, 24.869], [1.877, 10.23, 23.344], [8.915, 9.187, 19.49], [5.376, 6.353, 24.813], [5.377, 8.794, 24.871], [7.128, 1.151, 22.861], [0.114, 1.296, 20.827], [0.129, 3.864, 23.052], [5.396, 7.715, 20.765], [1.878, 3.544, 24.869], [1.878, 4.982, 23.339], [7.126, 7.648, 24.441], [3.628, 2.399, 24.443], [1.879, 1.102, 24.814], [7.104, 1.309, 20.718], [0.123, 1.144, 22.864], [1.857, 7.748, 21.074], [1.768, 9.306, 17.529], [5.377, 10.236, 23.346], [8.603, 4.107, 19.395], [8.877, -0.01, 21.231], [0.111, 4.86, 19.224], [7.127, 2.398, 24.448], [3.775, 2.757, 19.138], [9.028, 2.474, 20.562], [5.381, 1.104, 24.821], [9.078, 9.294, 17.359], [3.795, 5.274, 19.286], [0.144, 6.533, 20.724], [7.451, 7.807, 18.95], [10.082, 3.981, 14.88], [1.873, 0.023, 21.258], [2.218, 7.204, 17.103], [5.375, 9.2, 19.096], [6.969, 2.754, 19.149], [0.138, 6.443, 16.391], [7.367, 1.226, 16.614], [3.498, 1.146, 16.366], [8.474, 7.135, 16.949], [2.563, 5.34, 14.337], [9.686, 0.022, 13.58], [5.865, 3.654, 13.617], [5.445, 9.422, 16.842], [0.214, 0.152, 16.918], [1.695, 2.467, 20.502]]}, "run_times": ["melt and quench of 2 cells with the learned potential PET-MAD, 64 runs (160 atoms): 2,176 to 5,678 s each on 4 vCPUs (AMD EPYC, Intel Xeon).", "r²SCAN relaxation in VASP, 126 runs (160 atoms): 1,190 to 7,216 s each on 16 vCPUs (AMD EPYC, Intel Xeon).", "HSE06 single point in VASP, 4 runs (160 atoms): 1,273 to 1,780 s each on 16 vCPUs (AMD EPYC, Intel Xeon)."]}